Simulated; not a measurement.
{"formula": "Sr3Au4Si4", "space_group": "Immm", "property": "relaxed structure and formation energy", "method": {"name": "r²SCAN", "program": "our DFT code", "known_error": "On alloys and other crystals with few anions or none in our tests, it missed measured formation enthalpies by 0.05 eV per atom and volumes by 1.5% on average. Its competing phases and elements may have used one too. Put on one zero, their energies agreed within 0.13 meV per atom in nine of ten, but about one magnetic run in fifty ended in another state."}, "notes": ["A learned potential took the relaxation's first steps, and DFT finished it. No distortion of lower symmetry was looked for, except any that an order of spins or orbitals brings, so the crystal may be unstable against one.", "The values with spin–orbit coupling rest on a further run, with no atom moved. All the others leave it out. In our tests on six compounds, our DFT code and VASP differed by 0.01 eV per atom on average in the coupling's effect on the formation energy.", "The hull is built from a list of measured and predicted phases of these elements, in the same method. Most of those were relaxed by a learned potential and then loosely by DFT, which in a few left the potential's cell as it was.", "In our tests the cohesive energies of 22 transition metals missed by 0.4 eV per atom on average, and a compound carries its elements' errors in proportion.", "The states at the Fermi level are averaged over about 0.1 eV.", "A label such as Sr1 counts that element's sites, in the structure's order.", "The formation energy is relative to fcc Sr (ferromagnetic in r²SCAN, unlike the real metal; the moments lower it by about 8 meV per atom), fcc Au and diamond Si.", "Our list of phases has no other structure of this formula, so none was compared."], "values": {"formation_energy_eV_per_atom": -0.632, "energy_above_hull_meV_per_atom": 21, "cohesive_energy_eV_per_atom": 4.06, "band_gap_eV": 0.0, "states_at_fermi_level_per_eV_per_atom": 0.43, "unenhanced_sommerfeld_coefficient_mJ_per_K2_per_mol_of_atoms": 1.0, "density_g_per_cm3": 7.89, "volume_Å3_per_atom": 22.26, "magnetic_order": "none", "formation_energy_with_spin_orbit_eV_per_atom": -0.654, "band_gap_with_spin_orbit_eV": 0.0, "states_at_fermi_level_with_spin_orbit_per_eV_per_atom": 0.43, "dimensions_of_bonding": 3, "is_polar": false, "nearest_neighbours_Å": {"Si–Si": 2.37, "Au–Si": 2.48, "Sr–Au": 3.29}, "neighbours": {"Sr1": "4 Au at 3.29 Å and 8 Si at 3.36 Å", "Sr2": "8 Au (2 at 3.34, 4 at 3.39 and 2 at 3.40 Å) and 6 Si (2 at 3.35 and 4 at 3.37 Å) [1 more Si at 3.85 Å]", "Au1": "4 Si (2 at 2.56 and 2 at 2.61 Å), 4 Au at 3.15 Å and 4 Sr (2 at 3.34 and 2 at 3.40 Å)", "Au2": "3 Si (1 at 2.48 and 2 at 2.50 Å) and 6 Sr (2 at 3.29 and 4 at 3.39 Å)", "Si1": "1 Si at 2.37 Å, 2 Au at 2.50 Å and 6 Sr (2 at 3.35 and 4 at 3.36 Å)", "Si2": "5 Au (1 at 2.48, 2 at 2.56 and 2 at 2.61 Å) and 4 Sr at 3.37 Å [1 more Sr at 3.85 Å]"}, "lowest_mixture_of_other_formulas": [{"formula": "Sr2AuSi3", "space_group": "Fmmm", "share_of_atoms": 0.545, "formation_energy_eV_per_atom": -0.692, "structure_is_from": "OQMD"}, {"formula": "SrAu3Si", "space_group": "P4/nmm", "share_of_atoms": 0.455, "formation_energy_eV_per_atom": -0.606, "structure_is_by_analogy": true}], "energy_above_that_mixture_meV_per_atom": 21}, "structure": {"cell": {"a": 4.383, "b": 4.517, "c": 24.735}, "sites": [["Sr", "2a", 0, 0, 0], ["Sr", "4j", 0.5, 0, 0.1477], ["Au", "4i", 0, 0, 0.2493], ["Au", "4j", 0.5, 0, 0.4035], ["Si", "4i", 0, 0, 0.4521], ["Si", "4j", 0.5, 0, 0.3032]], "relaxed_in": "r²SCAN", "before_relaxation": {"source": "a calculated one from the Alexandria database", "space_group": "Immm", "cell": {"a": 4.416, "b": 4.525, "c": 24.974}, "sites": [["Sr", "2a", 0, 0, 0], ["Sr", "4j", 0.5, 0, 0.1475], ["Au", "4i", 0, 0, 0.2497], ["Au", "4j", 0.5, 0, 0.4038], ["Si", "4i", 0, 0, 0.4526], ["Si", "4j", 0.5, 0, 0.3034]]}}, "notes_on_the_results": {"notes": ["The relaxed crystal is itself among the listed phases, one from Alexandria.", "No lower state came from starting with parallel spins."]}, "run_times": {"relaxation_and_ground_state": ["The learned potential PET-MAD, first guess at the structure, which DFT may not use (11 atoms): 14 s on 4 vCPUs (AMD EPYC).", "Our DFT code, r²SCAN single point, 4 runs (11 atoms): from 18 s (128 k-points, light settings) to 31 s (128 k-points, spin-polarised, light settings) on 4 vCPUs (AMD EPYC), summing to 1.7 min.", "Our DFT code, r²SCAN single point (11 atoms, 432 k-points): 10 s on 16 vCPUs (AMD EPYC).", "Our DFT code, r²SCAN relaxation, 2 runs (11 atoms, 5 steps): 13 s (144 k-points) and 20 s (432 k-points) on 16 vCPUs (AMD EPYC).", "Our DFT code, r²SCAN single point with band energies (11 atoms, 200 k-points, bands at 171 k-points): 17 s on 16 vCPUs (AMD EPYC).", "Our DFT code, r²SCAN single point with density of states (11 atoms, 147 k-points, 1,176-point k-mesh for the density of states): 19 s on 16 vCPUs (AMD EPYC).", "Our DFT code, r²SCAN+SOC single point with density of states (11 atoms, 147 k-points, 1,176-point k-mesh for the density of states): 48 s on 16 vCPUs (AMD EPYC).", "Together these used 41 vCPU-minutes."]}}